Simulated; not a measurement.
{"formula": "AuSn4", "space_group": "Ccce", "property": "Mössbauer parameters", "of": {"nucleus": "119Sn"}, "method": {"name": "r²SCAN", "program": "dft", "known_error": "In our tests its isomer shifts missed 27 measured ones by 0.12 mm/s on average, and its splittings were typically a quarter off, and too large for tin(II)."}, "notes": ["The parameters are for atoms at rest. The splitting has the sign of eQVzz, for the excited nucleus's tabulated quadrupole moment Q of −132 mb (Stone, IAEA, INDC(NDS)-0833, 2021).", "The isomer shift is against CaSnO₃ or SnO₂, from the density at the nucleus by a straight line that is fitted to measured shifts. How well it ranks similar crystals hasn't been tested.", "Spin–orbit coupling is left out, which can move the gradients at and beside Au and Sn. In our tests it moved some heavy elements' by next to nothing, and Bi's in Bi₂Se₃ by over half.", "The remaining notes are on the crystal's structure and ground state.", "r²SCAN puts grey tin, the reference for Sn, about 0.1 eV per atom too far below white tin, the metal (against the real difference in Mehl et al., arXiv:2010.07168). So a metal's formation energy can be about 0.1 eV too high for each Sn atom, as our fit to measured intermetallics also finds, with a wide scatter. That changes its energy above the hull only where elemental Sn is a competing phase."], "structure": {"origin_choice": 2, "cell": {"a": 6.574, "b": 11.858, "c": 6.539}, "sites": [["Au", "4a", 0, 0.25, 0.25], ["Sn", "16i", 0.1649, 0.1194, 0.5852]], "relaxed_in": "r²SCAN", "starting_structure": "a calculated one from the Materials Project"}, "values": {"sites": {"Sn": {"isomer_shift_mm_per_s": 2.65, "quadrupole_splitting_mm_per_s": -0.37, "Vzz_1e21_V_per_m2": 4.01, "asymmetry": 0.8, "Vzz_axis": "at 87° to its shortest bond (to Au)"}}}, "ground_state": {"method": "r²SCAN", "program": "dft", "energy_above_hull_meV_per_atom": 80, "magnetic_order": "none"}, "notes_on_the_results": {"notes": ["By Löwdin's projections, Sn's valence shell holds 1.64 s and 2.44 p electrons, of which the p orbital along the axis of Vzz holds 0.80 electrons, and the two across it 0.82 each on average. These counts move charge from anions to cations, so they compare only between sites with like neighbours, and to about 0.03 electron. So small an imbalance says little about the gradient. In a few test crystals an s electron was worth about +3.6 mm/s of shift, and a p electron −0.4."]}, "run_times": {"this_property": ["r²SCAN single point with electric field gradients, 2 runs (10 atoms): 10 s (720 k-points) and 19 s (1,600 k-points) on 16 vCPUs (AMD EPYC).", "r²SCAN single point (10 atoms, 360 k-points): 47 s on 4 vCPUs (AMD EPYC).", "Together these used 11 vCPU-minutes."]}}